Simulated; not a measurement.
{"formula": "Y3PdZn8", "space_group": "R3m", "property": "relaxed structure and formation energy", "method": {"name": "r²SCAN", "program": "dft", "known_error": "On alloys and other crystals with few anions or none in our tests, it missed measured formation enthalpies by 0.05 eV per atom and volumes by 1.5% on average. Its competing phases and elements may have used any of our builds. Put on one zero, their energies agreed within 0.13 meV per atom in nine of ten, but about one magnetic run in fifty ended in another state."}, "notes": ["A learned potential took the relaxation's first steps, and DFT finished it. No distortion of lower symmetry was looked for, except any that an order of spins or orbitals brings, so the crystal may be unstable against one.", "The hull is built from a list of measured and predicted phases of these elements, in the same method. Most of those were relaxed by a learned potential and then loosely by DFT, which in a few left the potential's cell as it was.", "In our tests the cohesive energies of 22 transition metals missed by 0.4 eV per atom on average, and a compound carries its elements' errors in proportion.", "The states at the Fermi level are averaged over about 0.1 eV.", "A label such as Y1 counts that element's sites, in the structure's order.", "The formation energy is relative to hcp Y (ferromagnetic in r²SCAN, unlike the real metal; the moments lower that metal by about 40 meV per Y atom), fcc Pd (ferromagnetic in r²SCAN, unlike the real metal; the moments lower that metal by about 10 meV per Pd atom) and hcp Zn.", "Our list of phases has no other structure of this formula, so none was compared."], "values": {"formation_energy_eV_per_atom": -0.406, "energy_above_hull_meV_per_atom": 79, "cohesive_energy_eV_per_atom": 2.76, "band_gap_eV": 0.0, "states_at_fermi_level_per_eV_per_atom": 0.43, "unenhanced_sommerfeld_coefficient_mJ_per_K2_per_mol_of_atoms": 1.01, "density_g_per_cm3": 7.05, "volume_Å3_per_atom": 17.59, "magnetic_order": "none", "dimensions_of_bonding": 3, "is_polar": true, "nearest_neighbours_Å": {"Zn–Zn": 2.61, "Y–Pd": 2.93, "Y–Zn": 3.01}, "neighbours": {"Y1": "12 Zn (3 at 3.01, 3 at 3.07 and 6 at 3.14 Å), 3 Pd at 3.24 Å and 1 Y at 3.35 Å", "Y2": "12 Zn (6 at 3.09, 3 at 3.11 and 3 at 3.26 Å) and 4 Y at 3.35 Å", "Y3": "1 Pd at 2.93 Å, 12 Zn (6 at 3.01, 3 at 3.12 and 3 at 3.41 Å) and 3 Y at 3.35 Å", "Pd": "4 Y (1 at 2.93 and 3 at 3.24 Å) and 12 Zn (6 at 3.01, 3 at 3.10 and 3 at 3.23 Å)", "Zn1": "6 Zn (3 at 2.61 and 3 at 2.67 Å), 3 Y at 3.07 Å and 3 Pd at 3.10 Å [icosahedron]", "Zn2": "6 Zn (3 at 2.68 and 3 at 2.76 Å) and 6 Y (3 at 3.11 and 3 at 3.12 Å) [icosahedron]", "Zn3": "6 Zn at 2.61 to 2.68 Å, 2 Pd at 3.01 Å and 4 Y (3 at 3.01 and 1 at 3.26 Å) [icosahedron]", "Zn4": "6 Zn at 2.62 to 2.76 Å, 5 Y (2 at 3.09, 2 at 3.14 and 1 at 3.41 Å) and 1 Pd at 3.23 Å [icosahedron]"}, "lowest_mixture_of_other_formulas": [{"formula": "YZn3", "space_group": "Pnma", "share_of_atoms": 0.75, "formation_energy_eV_per_atom": -0.407, "structure_is_from": "the Materials Project"}, {"formula": "YPdZn", "space_group": "Pnma", "share_of_atoms": 0.125, "formation_energy_eV_per_atom": -0.771, "structure_is_from": "the Materials Project"}, {"formula": "YPd2Zn3", "space_group": "P6/mmm", "share_of_atoms": 0.125, "formation_energy_eV_per_atom": -0.668, "structure_is_by_analogy": true}], "energy_above_that_mixture_meV_per_atom": 79}, "structure": {"cell": {"a": 5.252, "c": 26.507}, "sites": [["Y", "3a", 0, 0, 0], ["Y", "3a", 0, 0, 0.1265], ["Y", "3a", 0, 0, 0.5134], ["Pd", "3a", 0, 0, 0.6239], ["Zn", "3a", 0, 0, 0.3155], ["Zn", "3a", 0, 0, 0.8189], ["Zn", "9b", 0.167, 0.833, 0.9021], ["Zn", "9b", 0.1672, 0.8328, 0.3984]], "relaxed_in": "r²SCAN", "before_relaxation": {"source": "a calculated one from the Alexandria database", "space_group": "R3m", "cell": {"a": 5.316, "c": 26.651}, "sites": [["Y", "3a", 0, 0, 0], ["Y", "3a", 0, 0, 0.1263], ["Y", "3a", 0, 0, 0.513], ["Pd", "3a", 0, 0, 0.6251], ["Zn", "3a", 0, 0, 0.3159], ["Zn", "3a", 0, 0, 0.8178], ["Zn", "9b", 0.1668, 0.8332, 0.9017], ["Zn", "9b", 0.1675, 0.8325, 0.3983]]}}, "notes_on_the_results": {"notes": ["No lower state came from starting with parallel or opposed spins."]}, "run_times": {"relaxation_and_ground_state": ["The learned potential PET-MAD, first guess at the structure, which DFT may not use (12 atoms): 13 s on 4 vCPUs (Intel Xeon).", "r²SCAN single point, 8 runs (12 atoms): from 10 s (200 k-points, light settings) to 27 s (500 k-points) on 4 vCPUs (AMD EPYC), summing to 2.6 min.", "r²SCAN single point, 4 runs (24 atoms, spin-polarised, light settings): from 17 s (98 k-points) to 37 s (100 k-points) on 16 vCPUs, summing to 1.9 min.", "r²SCAN relaxation (12 atoms, 196 k-points, 5 steps): 21 s on 16 vCPUs (Intel Xeon).", "r²SCAN single point with band energies (12 atoms, 256 k-points, bands at 150 k-points): 15 s on 16 vCPUs (AMD EPYC).", "Together these used 51 vCPU-minutes."]}}